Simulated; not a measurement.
{"formula": "CsMgF3", "space_group": "Pm-3m", "property": "elastic stiffness", "method": {"name": "r²SCAN, from the stresses under strains of about 1% with the atoms relaxed, at 0 K", "program": "dft", "known_error": "In our tests of r²SCAN on semiconductors and insulators without moments, the bulk modulus was typically 6% from the measured one (167 crystals), and the shear modulus 4%, mostly too high (57)."}, "notes": ["The constants are the independent ones, in Voigt's notation.", "The first three moduli are a polycrystal's, as Hill's means of Reuss's and Voigt's bounds, and they give the sound speeds and the Debye temperature. The hydrostatic bulk modulus is a single crystal's, in the limit of zero pressure. The minimum conductivity is Cahill's estimate of what vibrations alone would carry in the same solid fully disordered, at high temperature, and isn't the crystal's.", "An elastically stable crystal can still have unstable vibrations.", "The remaining notes are on the crystal's structure and ground state.", "A real form can lie above another if it is made at high pressure or temperature. DFT can also misrank two forms, as r²SCAN puts rutile above anatase, and hcp Co above bcc.", "The gap of a halide in r²SCAN is typically 25 to 35% too narrow, by our tests."], "caution": "The crystal's structure or ground state is in some doubt; see the notes after the results.", "values": {"bulk_modulus_GPa": 72.9, "shear_modulus_GPa": 42.8, "young_modulus_GPa": 107, "poisson_ratio": 0.25, "elastically_stable": true, "elastic_constants_GPa": {"C11": 112, "C12": 53.3, "C44": 55.0}, "density_g_per_cm3": 4.82, "hydrostatic_bulk_modulus_GPa": 72.9, "bulk_modulus_bounds_GPa": [72.9, 72.9], "shear_modulus_bounds_GPa": [40.8, 44.8], "universal_anisotropy_index": 0.49, "bulk_over_shear_modulus": 1.7, "young_moduli_along_x_y_z_GPa": [77.9, 77.9, 77.9], "linear_compressibilities_along_x_y_z_per_TPa": [4.57, 4.57, 4.57], "longitudinal_sound_speed_km_per_s": 5.19, "transverse_sound_speed_km_per_s": 2.98, "mean_sound_speed_km_per_s": 3.31, "debye_temperature_K": 402, "minimum_lattice_thermal_conductivity_W_per_m_K": 1.0}, "structure": {"cell": {"a": 4.193}, "sites": [["Cs", "1a", 0, 0, 0], ["Mg", "1b", 0.5, 0.5, 0.5], ["F", "3c", 0, 0.5, 0.5]], "relaxed_in": "r²SCAN", "starting_structure": "a calculated one from the Materials Project"}, "ground_state": {"method": "r²SCAN", "program": "dft", "energy_above_hull_meV_per_atom": 48, "magnetic_order": "none"}, "notes_on_the_results": {"notes": ["The remaining notes are on the crystal's structure and ground state.", "Another structure of this formula, one from Alexandria in space group R-3m, lies 47 meV per atom below the crystal."]}, "run_times": {"this_property": ["r²SCAN relaxation in a fixed cell for the elastic constants, 2 runs (5 atoms, 256 k-points, 1 step): 6 s each on 4 vCPUs (AMD EPYC)."]}}